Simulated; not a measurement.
{"formula": "MgPdSn3", "space_group": "C2/m", "property": "relaxed structure and formation energy", "method": {"name": "r²SCAN", "program": "dft", "known_error": "On alloys and other crystals with few anions or none in our tests, it missed measured formation enthalpies by 0.05 eV per atom and volumes by 1.5% on average. Its competing phases and elements may have used any of our builds. Put on one zero, their energies agreed within 0.13 meV per atom in nine of ten, but about one magnetic run in fifty ended in another state."}, "notes": ["A learned potential took the relaxation's first steps, and DFT finished it. No distortion of lower symmetry was looked for, except any that an order of spins or orbitals brings, so the crystal may be unstable against one.", "The values with spin–orbit coupling rest on a further run, with no atom moved. All the others leave it out.", "The hull is built from a list of measured and predicted phases of these elements, in the same method. Most of those were relaxed by a learned potential and then loosely by DFT, which in a few left the potential's cell as it was.", "In our tests the cohesive energies of 22 transition metals missed by 0.4 eV per atom on average, and a compound carries its elements' errors in proportion.", "The states at the Fermi level are averaged over about 0.1 eV.", "A label such as Sn1 counts that element's sites, in the structure's order.", "The formation energy is relative to hcp Mg, fcc Pd (ferromagnetic in r²SCAN, unlike the real metal; the moments lower that metal by about 10 meV per Pd atom) and grey Sn.", "r²SCAN puts grey tin, the reference for Sn, about 0.1 eV per atom too far below white tin, the metal (against the real difference in Mehl et al., arXiv:2010.07168). So a metal's formation energy can be about 0.1 eV too high for each Sn atom, as our fit to measured intermetallics also finds, with a wide scatter. That changes its energy above the hull only where elemental Sn is a competing phase."], "structure": {"cell": {"a": 10.194, "b": 8.678, "c": 6.622, "beta": 126}, "sites": [["Mg", "4i", 0.0556, 0, 0.2606], ["Pd", "4i", 0.2582, 0, 0.1241], ["Sn", "4i", 0.4142, 0, 0.6605], ["Sn", "8j", 0.1969, 0.2009, 0.7349]], "relaxed_in": "r²SCAN", "before_relaxation": {"source": "a calculated one from the Alexandria database", "space_group": "C2/m", "cell": {"a": 10.348, "b": 8.718, "c": 6.653, "beta": 126.23}, "sites": [["Mg", "4i", 0.0568, 0, 0.2621], ["Pd", "4i", 0.2545, 0, 0.1204], ["Sn", "4i", 0.4212, 0, 0.6667], ["Sn", "8j", 0.1979, 0.2006, 0.7318]]}}, "values": {"formation_energy_eV_per_atom": -0.2, "energy_above_hull_meV_per_atom": 130, "cohesive_energy_eV_per_atom": 3.32, "band_gap_eV": 0.0, "states_at_fermi_level_per_eV_per_atom": 0.32, "unenhanced_sommerfeld_coefficient_mJ_per_K2_per_mol_of_atoms": 0.75, "density_g_per_cm3": 6.82, "volume_Å3_per_atom": 23.7, "magnetic_order": "none", "formation_energy_with_spin_orbit_eV_per_atom": -0.197, "band_gap_with_spin_orbit_eV": 0.0, "states_at_fermi_level_with_spin_orbit_per_eV_per_atom": 0.32, "dimensions_of_bonding": 3, "is_polar": false, "nearest_neighbours_Å": {"Mg–Pd": 2.67, "Pd–Sn": 2.7}, "neighbours": {"Mg": "2 Pd at 2.67 and 2.70 Å, 1 Mg at 2.93 Å and 5 Sn (1 at 3.00, 2 at 3.11 and 2 at 3.12 Å) [2 more Sn at 3.61 Å]", "Pd": "2 Mg at 2.67 and 2.70 Å and 6 Sn at 2.70 to 2.92 Å", "Sn1": "2 Pd at 2.76 and 2.92 Å, 1 Mg at 3.00 Å and 5 Sn (2 at 3.08, 2 at 3.38 and 1 at 3.46 Å)", "Sn2": "2 Pd at 2.70 and 2.86 Å, 4 Sn at 3.08 to 3.38 Å and 2 Mg at 3.11 and 3.12 Å [1 more Mg at 3.61 Å]"}, "lowest_mixture_of_other_formulas": [{"formula": "MgPdSn", "space_group": "F-43m", "share_of_atoms": 0.6, "formation_energy_eV_per_atom": -0.55, "structure_is_from": "OQMD"}, {"formula": "Sn", "share_of_atoms": 0.4}], "energy_above_that_mixture_meV_per_atom": 130}, "notes_on_the_results": {"notes": ["No other structure of this formula was found to lie lower.", "No moments survive from a start with parallel spins."]}, "run_times": {"relaxation_and_ground_state": ["The learned potential PET-MAD, first guess at the structure, which DFT may not use (10 atoms): 9 s on 4 vCPUs (AMD EPYC).", "r²SCAN single point, 2 runs (10 atoms): 14 s (150 k-points, light settings) and 16 s (45 k-points, spin-polarised) on 4 vCPUs (AMD EPYC).", "r²SCAN single point, 2 runs (10 atoms): 8 s (150 k-points, spin-polarised, light settings) and 12 s (360 k-points) on 16 vCPUs (AMD EPYC).", "r²SCAN relaxation (10 atoms, 180 k-points, 6 steps): 13 s on 16 vCPUs (AMD EPYC).", "r²SCAN single point with band energies (10 atoms, 6×6×6 k-mesh, bands at 271 k-points): 16 s on 16 vCPUs (AMD EPYC).", "r²SCAN single point with density of states (10 atoms, 105 k-points, 840-point k-mesh for the density of states): 12 s on 16 vCPUs (AMD EPYC).", "r²SCAN+SOC single point with density of states (10 atoms, 105 k-points, 840-point k-mesh for the density of states): 34 s on 16 vCPUs (AMD EPYC).", "Together these used 28 vCPU-minutes."]}}